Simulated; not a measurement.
{"formula": "Pd2Cu5Ag2", "space_group": "C2/m", "property": "orbital make-up of the electronic states", "method": {"name": "r²SCAN, with Löwdin's projections of the states", "program": "our DFT code", "known_error": "In our tests on 61 crystals, our DFT code and VASP agreed within 0.05 eV on a centre and 1 point on a share nine times in ten, but another choice of orbitals often changes a share by 10 to 60% of itself, and typically moves a centre by 0.1 eV, or by 0.3 for an early metal's d and 0.7 for a metal's p."}, "notes": ["Our DFT code projects the states on free atoms' orbitals, made orthogonal by Löwdin's method, and our own script averages over energy, so counts and shares are approximate.", "A shell's centre is the mean energy of the middle 80% of its filled states, over all its element's atoms, and its marks are the means around their 10% and 90% points. Its count includes its share of the bonds, so a formally empty shell has one too.", "Energies are from the Fermi level, and states are counted down to −12 eV. A shell may have gaps between its marks, so its centre is a mean and needn't be a level. Weight in a distant band can pull a mark far out, and the centre too.", "Densities of states are of both spins, and are converged to about 5%, except beside narrow peaks and in dips. Those at the Fermi level are averaged over about 0.1 eV, so beside a steep edge they take in its tail."], "caution": "Some of these results are doubtful; see the notes after them.", "structure": {"cell": {"a": 11.205, "b": 3.86, "c": 5.942, "beta": 108.6}, "sites": [["Pd", "4i", 0.4373, 0, 0.681], ["Cu", "2a", 0, 0, 0], ["Cu", "4i", 0.218, 0, 0.3154], ["Cu", "4i", 0.3344, 0, 0.0062], ["Ag", "4i", 0.1191, 0, 0.6741]], "relaxed_in": "r²SCAN", "starting_structure": "a calculated one from the Alexandria database"}, "values": {"filled_shells": {"Pd 4d": {"electrons_per_atom": 9.5, "centre_eV": -2.71, "lower_mark_eV": -5.0, "upper_mark_eV": -1.1}, "Cu 3d": {"electrons_per_atom": 9.8, "centre_eV": -2.55, "lower_mark_eV": -4.1, "upper_mark_eV": -1.4}, "Ag 4d": {"electrons_per_atom": 9.8, "centre_eV": -5.03, "lower_mark_eV": -6.0, "upper_mark_eV": -2.6}}, "states_at_the_fermi_level_per_eV_per_atom": 0.28, "mean_states_per_eV_per_atom_in_ranges_from_the_fermi_level": {"−1.5 to 0 eV": 0.93, "−0.3 to 0 eV": 0.28, "0 to 0.3 eV": 0.27, "0 to 1.5 eV": 0.27}, "shares_at_the_fermi_level_percent": {"Cu 3d": 19, "Pd 4d": 18, "Ag 4d": 4, "the rest": 58}, "states_at_the_fermi_level_per_eV_per_atom_of_its_element": {"Pd 4d": 0.23, "Cu 3d": 0.097, "Ag 4d": 0.048}}, "ground_state": {"method": "r²SCAN", "program": "our DFT code", "energy_above_hull_meV_per_atom": 64, "magnetic_order": "none"}, "notes_on_the_results": {"notes": ["Within 1.5 eV of the Fermi level the density of states, per eV and atom and averaged over about 0.1 eV, is highest (2.71) at the lower end of that range. Within 1.5 eV of the Fermi level it is lowest (0.25) at the upper end of that range.", "The rest of the states lies in shells that aren't named, such as most elements' outer s, or in no orbital, as between the atoms. At the Fermi level it is so large that the named shells are a poor description. Most metals' empty p shells aren't projected on, so their neighbours' counts and shares take in part of that weight."]}, "run_times": {"this_property": ["Our DFT code, r²SCAN single point with density of states (9 atoms, 700 k-points, 3,888-point k-mesh for the density of states): 40 s on 16 vCPUs (AMD EPYC)."]}}